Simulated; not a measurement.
{"formula": "SrSiO3", "space_group": "P-1", "property": "point defect", "of": {"defect": "Er on Sr's site", "site": ["Sr", "2i", 0.0789, 0.4124, 0.3373]}, "method": {"name": "HSE06 supercell at one k-point, with the atoms held where r²SCAN left them after a search in PBEsol, and corrected for its size, with the 4f electrons of Er held in the core, as many as Er³⁺ has", "program": "VASP 6.6.1, with our DFT code for the band gap and the permittivities, and pydefect 0.10.1 for the correction", "known_error": "This sort of defect wasn't checked systematically, but donors' levels deeper than 0.1 eV were 0.3 eV from measured ones on average, and anion vacancies' 0.5 eV; any level at which the 4f shell of Er gains or loses an electron is missing, and so is any charge that needs one."}, "notes": ["The remaining notes are on the crystal's structure and ground state.", "A real form can lie above another if it is made at high pressure or temperature. DFT can also misrank two forms, as r²SCAN puts rutile above anatase, and hcp Co above bcc.", "The gap in r²SCAN is typically 20 to 30% too narrow, by our tests."], "caution": "Some of these results are doubtful; see the notes after them.", "values": {"stable_charges": null, "transition_levels": null}, "structure": {"cell": {"a": 6.944, "b": 6.957, "c": 9.705, "alpha": 69.54, "beta": 83.24, "gamma": 75.49}, "sites": [["Sr", "2i", 0.0789, 0.4124, 0.3373], ["Sr", "2i", 0.2402, 0.251, 0.9976], ["Sr", "2i", 0.4127, 0.7704, 0.349], ["Si", "2i", 0.0445, 0.0179, 0.7044], ["Si", "2i", 0.2691, 0.7698, 0.9786], ["Si", "2i", 0.3849, 0.6636, 0.7071], ["O", "2i", 0.0318, 0.7413, 0.3943], ["O", "2i", 0.1335, 0.6034, 0.0554], ["O", "2i", 0.1363, 0.1009, 0.2611], ["O", "2i", 0.1373, 0.9937, 0.862], ["O", "2i", 0.2342, 0.8939, 0.622], ["O", "2i", 0.2731, 0.4756, 0.7377], ["O", "2i", 0.3822, 0.8371, 0.0824], ["O", "2i", 0.4254, 0.3718, 0.4004], ["O", "2i", 0.4403, 0.6866, 0.8612]], "relaxed_in": "r²SCAN", "starting_structure": "a calculated one from the Materials Project"}, "ground_state": {"method": "r²SCAN", "program": "our DFT code", "energy_above_hull_meV_per_atom": 16, "magnetic_order": "none"}, "notes_on_the_results": {"notes": ["Charges from +1 to −1 were calculated, in a supercell of 90 atoms whose images lie 11.0 Å apart. There, at one mean-value k-point, away from Γ, VASP relaxed 13 defect structures with PBEsol, and then, with r²SCAN, the best at each charge that the defect held. A relaxation stops, often at its first step in the second functional, once it is predicted to gain under 4 meV more in the first or 8 meV in the second, and that gain is counted. One that runs out of steps may have up to 50 meV left. The size correction (after Kumagai and Oba) uses a static permittivity of 7.7 to 8.3 by axis. Of three sites it is on the one that is lowest at a charge of +1, by 0.42 and 0.94 eV in PBEsol. Its other charges were started only there, and on another site its levels may differ.", "VASP then ran HSE06 on four of the defect's structures and on the perfect cell, with the atoms held. Those are the states that were stable in r²SCAN or might become so, and the hybrid hasn't tested any other charge. The valence-band top is the perfect cell's highest level, moved by r²SCAN's step from its k-point to the true top, and the gap of 6.2 eV is HSE06's by our DFT code.", "Its levels in HSE06 aren't settled, since not every run finished soundly.", "Counting from the valence-band top, the study from r²SCAN's energies, in the same gap, has (+1/0) shallow, about 0.1 eV from the conduction-band bottom by a hydrogen-like model.", "These further numbers aren't settled. A state at a charge of 0 isn't counted, since some of the charge is in a band. HSE06 has only that state, and so no level.", "The remaining notes are on the crystal's structure and ground state.", "The crystal lies 16 meV per atom above another structure of this formula, a measured one (COD 2006166) in space group C2/c."]}, "run_times": {"this_property": ["Our DFT code, r²SCAN single point (30 atoms, 24 k-points): 8 s on 16 vCPUs (AMD EPYC).", "Our DFT code, HSE06 single point with band energies (30 atoms, 18 k-points, bands at 3 k-points): 2.3 min on 16 vCPUs (AMD EPYC).", "Our DFT code, r²SCAN single point with band energies (30 atoms, 60 k-points, bands at 4 k-points): 12 s on 16 vCPUs (AMD EPYC).", "Our DFT code, r²SCAN DFPT Γ-point phonons, permittivity and Born charges with their ground state (30 atoms, 24 k-points, further k-points of its own for the field's response): 94 s on 16 vCPUs (AMD EPYC).", "pydefect, finite-size charge corrections, 16 runs: 2 to 3 s each on 4 vCPUs, summing to 38 s.", "Its runs, timed or not, include those on the perfect crystal, and the semilocal search for the defect's structures."]}}